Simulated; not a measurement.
{"formula": "Ni3(PO4)2", "space_group": "P2_1/c", "property": "infrared spectrum", "method": {"name": "r²SCAN+U (U = 2.4 eV on Ni), from the harmonic vibrations at Γ and the Born charges, with those charges from Berry phases, and with the electronic permittivity in HSE06", "program": "dft", "known_error": "In our tests of r²SCAN on 200 measured infrared and Raman lines of 41 crystals, half of the frequencies were within 1.6% and nine in ten within 7%, soft ones worst, but no intensity was compared with a measurement; none of those tests was on a magnet."}, "notes": ["By symmetry, the optical modes are 18Ag + 18Bg, seen in Raman spectra alone; and 20Au + 19Bu, seen in infrared spectra alone.", "Only a few kinds of bond are examined in naming a mode's motion, so it may also stretch others.", "The magnetic order has less symmetry than the atoms, and the modes are averaged over its domains, so any splitting that it causes is left out.", "The lines are at their harmonic, transverse frequencies. Stability away from Γ wasn't calculated. Intensities are areas, averaged over directions and for a mole of the formula as it's written. A relative one has the largest as 100, and is null where symmetry forbids the line. Brackets give the direction of the field that is absorbed. Only the main shares of the kinetic energy are given.", "The remaining notes are on the crystal's structure and ground state.", "In our tests on oxides of divalent Mn or Ni, the gap in r²SCAN with a U was mostly too narrow, by up to 1.8 eV.", "r²SCAN+U can choose the wrong magnetic order, or give one to a crystal that really has none."], "caution": "Some of these results are doubtful; see the notes after them.", "structure": {"cell": {"a": 5.833, "b": 4.705, "c": 10.119, "beta": 91.07}, "sites": [["Ni", "2a", 0, 0, 0], ["Ni", "4e", 0.2575, 0.0133, 0.7261], ["P", "4e", 0.249, 0.578, 0.9052], ["O", "4e", 0.0341, 0.7345, 0.838], ["O", "4e", 0.2325, 0.2452, 0.3986], ["O", "4e", 0.2437, 0.6922, 0.0478], ["O", "4e", 0.4489, 0.7003, 0.8269]], "relaxed_in": "r²SCAN+U (U = 2.4 eV on Ni)", "starting_structure": "a measured one from the Crystallography Open Database"}, "values": {"infrared_active_lines": 39, "strongest_line_cm-1": 1051, "its_intensity_km_per_mol": 1683, "total_intensity_km_per_mol": 7784, "highest_polar_longitudinal_frequency_cm-1": 1163, "lines": [{"frequency_cm-1": 112, "symmetry": "Au (∥ b)", "relative_intensity": 0, "raman_active": false, "kinetic_energy": "Ni 50%, O 33%, P 17%"}, {"frequency_cm-1": 117, "symmetry": "Bg", "relative_intensity": null, "raman_active": true, "kinetic_energy": "Ni 59%, O 31%"}, {"frequency_cm-1": 120, "symmetry": "Ag", "relative_intensity": null, "raman_active": true, "kinetic_energy": "Ni 51%, O 36%"}, {"frequency_cm-1": 137, "symmetry": "Bu (⊥ b)", "relative_intensity": 0, "raman_active": false, "kinetic_energy": "Ni 47%, O 33%, P 20%"}, {"frequency_cm-1": 156, "symmetry": "Ag", "relative_intensity": null, "raman_active": true, "kinetic_energy": "Ni 43%, O 43%"}, {"frequency_cm-1": 165, "symmetry": "Au (∥ b)", "relative_intensity": 0, "raman_active": false, "kinetic_energy": "Ni 69%, O 27%"}, {"frequency_cm-1": 166, "symmetry": "Bu (⊥ b)", "relative_intensity": 0, "raman_active": false, "kinetic_energy": "Ni 80%, O 19%"}, {"frequency_cm-1": 167, "symmetry": "Bg", "relative_intensity": null, "raman_active": true, "kinetic_energy": "Ni 61%, O 29%"}, {"frequency_cm-1": 176, "symmetry": "Au (∥ b)", "relative_intensity": 0, "raman_active": false, "kinetic_energy": "Ni 81%"}, {"frequency_cm-1": 187, "symmetry": "Bg", "relative_intensity": null, "raman_active": true, "kinetic_energy": "Ni 41%, O 41%, P 18%"}, {"frequency_cm-1": 187, "symmetry": "Ag", "relative_intensity": null, "raman_active": true, "kinetic_energy": "Ni 75%"}, {"frequency_cm-1": 202, "symmetry": "Bu (⊥ b)", "relative_intensity": 0, "raman_active": false, "kinetic_energy": "Ni 93%"}, {"frequency_cm-1": 205, "symmetry": "Au (∥ b)", "relative_intensity": 0, "raman_active": false, "kinetic_energy": "Ni 87%"}, {"frequency_cm-1": 210, "symmetry": "Au (∥ b)", "relative_intensity": 0, "raman_active": false, "kinetic_energy": "Ni 68%, O 23%"}, {"frequency_cm-1": 211, "symmetry": "Bg", "relative_intensity": null, "raman_active": true, "kinetic_energy": "O 79%, Ni 17%", "motion": "turns PO₄ groups"}, {"frequency_cm-1": 212, "symmetry": "Ag", "relative_intensity": null, "raman_active": true, "kinetic_energy": "O 50%, Ni 49%"}, {"frequency_cm-1": 219, "symmetry": "Au (∥ b)", "relative_intensity": 2, "raman_active": false, "kinetic_energy": "O 51%, Ni 41%"}, {"frequency_cm-1": 220, "symmetry": "Bu (⊥ b)", "relative_intensity": 3, "raman_active": false, "kinetic_energy": "Ni 68%, O 25%"}, {"frequency_cm-1": 234, "symmetry": "Ag", "relative_intensity": null, "raman_active": true, "kinetic_energy": "O 63%, Ni 21%, P 16%"}, {"frequency_cm-1": 247, "symmetry": "Bu (⊥ b)", "relative_intensity": 7, "raman_active": false, "kinetic_energy": "Ni 56%, O 33%"}, {"frequency_cm-1": 248, "symmetry": "Bg", "relative_intensity": null, "raman_active": true, "kinetic_energy": "Ni 40%, O 39%, P 21%"}, {"frequency_cm-1": 270, "symmetry": "Bu (⊥ b)", "relative_intensity": 0, "raman_active": false, "kinetic_energy": "O 80%, Ni 18%", "motion": "turns PO₄ groups"}, {"frequency_cm-1": 270, "symmetry": "Au (∥ b)", "relative_intensity": 0, "raman_active": false, "kinetic_energy": "O 66%, Ni 22%"}, {"frequency_cm-1": 278, "symmetry": "Bg", "relative_intensity": null, "raman_active": true, "kinetic_energy": "O 68%, P 17%, Ni 15%"}, {"frequency_cm-1": 278, "symmetry": "Ag", "relative_intensity": null, "raman_active": true, "kinetic_energy": "O 60%, Ni 23%, P 17%"}, {"frequency_cm-1": 293, "symmetry": "Au (∥ b)", "relative_intensity": 17, "raman_active": false, "kinetic_energy": "O 47%, Ni 38%, P 15%"}, {"frequency_cm-1": 296, "symmetry": "Ag", "relative_intensity": null, "raman_active": true, "kinetic_energy": "O 57%, P 28%, Ni 15%", "motion": "shifts PO₄ groups"}, {"frequency_cm-1": 296, "symmetry": "Bu (⊥ b)", "relative_intensity": 27, "raman_active": false, "kinetic_energy": "Ni 58%, O 34%", "motion": "stretches Ni–O"}, {"frequency_cm-1": 316, "symmetry": "Ag", "relative_intensity": null, "raman_active": true, "kinetic_energy": "O 83%", "motion": "turns PO₄ groups"}, {"frequency_cm-1": 318, "symmetry": "Bg", "relative_intensity": null, "raman_active": true, "kinetic_energy": "Ni 42%, O 33%, P 24%"}, {"frequency_cm-1": 340, "symmetry": "Bg", "relative_intensity": null, "raman_active": true, "kinetic_energy": "O 76%", "motion": "stretches Ni–O"}, {"frequency_cm-1": 344, "symmetry": "Ag", "relative_intensity": null, "raman_active": true, "kinetic_energy": "O 88%", "motion": "turns PO₄ groups"}, {"frequency_cm-1": 345, "symmetry": "Bg", "relative_intensity": null, "raman_active": true, "kinetic_energy": "O 93%", "motion": "turns PO₄ groups"}, {"frequency_cm-1": 346, "symmetry": "Bu (⊥ b)", "relative_intensity": 10, "raman_active": false, "kinetic_energy": "Ni 52%, O 40%", "motion": "stretches Ni–O"}, {"frequency_cm-1": 348, "symmetry": "Au (∥ b)", "relative_intensity": 1, "raman_active": false, "kinetic_energy": "O 77%, Ni 20%", "motion": "turns PO₄ groups"}, {"frequency_cm-1": 353, "symmetry": "Au (∥ b)", "relative_intensity": 6, "raman_active": false, "kinetic_energy": "O 79%", "motion": "turns PO₄ groups"}, {"frequency_cm-1": 361, "symmetry": "Bu (⊥ b)", "relative_intensity": 5, "raman_active": false, "kinetic_energy": "O 83%", "motion": "turns PO₄ groups"}, {"frequency_cm-1": 363, "symmetry": "Au (∥ b)", "relative_intensity": 5, "raman_active": false, "kinetic_energy": "Ni 47%, O 43%", "motion": "stretches Ni–O"}, {"frequency_cm-1": 364, "symmetry": "Bu (⊥ b)", "relative_intensity": 2, "raman_active": false, "kinetic_energy": "O 90%", "motion": "turns PO₄ groups"}, {"frequency_cm-1": 411, "symmetry": "Ag", "relative_intensity": null, "raman_active": true, "kinetic_energy": "O 92%", "motion": "bends PO₄ groups"}, {"frequency_cm-1": 418, "symmetry": "Bg", "relative_intensity": null, "raman_active": true, "kinetic_energy": "O 96%", "motion": "bends PO₄ groups"}, {"frequency_cm-1": 446, "symmetry": "Au (∥ b)", "relative_intensity": 4, "raman_active": false, "kinetic_energy": "O 91%", "motion": "bends PO₄ groups"}, {"frequency_cm-1": 451, "symmetry": "Bu (⊥ b)", "relative_intensity": 0, "raman_active": false, "kinetic_energy": "O 89%", "motion": "bends PO₄ groups"}, {"frequency_cm-1": 488, "symmetry": "Ag", "relative_intensity": null, "raman_active": true, "kinetic_energy": "O 97%", "motion": "bends PO₄ groups"}, {"frequency_cm-1": 501, "symmetry": "Bg", "relative_intensity": null, "raman_active": true, "kinetic_energy": "O 97%", "motion": "bends PO₄ groups"}, {"frequency_cm-1": 510, "symmetry": "Au (∥ b)", "relative_intensity": 0, "raman_active": false, "kinetic_energy": "O 77%, P 21%", "motion": "bends PO₄ groups"}, {"frequency_cm-1": 516, "symmetry": "Bu (⊥ b)", "relative_intensity": 18, "raman_active": false, "kinetic_energy": "O 79%, P 20%", "motion": "bends PO₄ groups"}, {"frequency_cm-1": 526, "symmetry": "Au (∥ b)", "relative_intensity": 0, "raman_active": false, "kinetic_energy": "O 99%", "motion": "bends PO₄ groups"}, {"frequency_cm-1": 538, "symmetry": "Bu (⊥ b)", "relative_intensity": 2, "raman_active": false, "kinetic_energy": "O 97%", "motion": "bends PO₄ groups"}, {"frequency_cm-1": 547, "symmetry": "Ag", "relative_intensity": null, "raman_active": true, "kinetic_energy": "O 82%, P 17%", "motion": "bends PO₄ groups"}, {"frequency_cm-1": 556, "symmetry": "Bg", "relative_intensity": null, "raman_active": true, "kinetic_energy": "O 81%, P 18%", "motion": "bends PO₄ groups"}, {"frequency_cm-1": 573, "symmetry": "Bu (⊥ b)", "relative_intensity": 21, "raman_active": false, "kinetic_energy": "O 73%, P 25%", "motion": "bends PO₄ groups"}, {"frequency_cm-1": 585, "symmetry": "Au (∥ b)", "relative_intensity": 1, "raman_active": false, "kinetic_energy": "O 82%, P 16%", "motion": "bends PO₄ groups"}, {"frequency_cm-1": 603, "symmetry": "Ag", "relative_intensity": null, "raman_active": true, "kinetic_energy": "O 82%, P 17%", "motion": "bends PO₄ groups"}, {"frequency_cm-1": 615, "symmetry": "Au (∥ b)", "relative_intensity": 31, "raman_active": false, "kinetic_energy": "O 74%, P 25%", "motion": "bends PO₄ groups"}, {"frequency_cm-1": 617, "symmetry": "Bg", "relative_intensity": null, "raman_active": true, "kinetic_energy": "O 83%", "motion": "bends PO₄ groups"}, {"frequency_cm-1": 633, "symmetry": "Bu (⊥ b)", "relative_intensity": 5, "raman_active": false, "kinetic_energy": "O 74%, P 24%", "motion": "bends PO₄ groups"}, {"frequency_cm-1": 635, "symmetry": "Ag", "relative_intensity": null, "raman_active": true, "kinetic_energy": "O 77%, P 22%", "motion": "bends PO₄ groups"}, {"frequency_cm-1": 649, "symmetry": "Bg", "relative_intensity": null, "raman_active": true, "kinetic_energy": "O 79%, P 21%", "motion": "bends PO₄ groups"}, {"frequency_cm-1": 864, "symmetry": "Bu (⊥ b)", "relative_intensity": 53, "raman_active": false, "kinetic_energy": "O 74%, P 26%", "motion": "stretches P–O"}, {"frequency_cm-1": 869, "symmetry": "Bg", "relative_intensity": null, "raman_active": true, "kinetic_energy": "O 68%, P 31%", "motion": "stretches P–O antisymmetrically"}, {"frequency_cm-1": 879, "symmetry": "Au (∥ b)", "relative_intensity": 3, "raman_active": false, "kinetic_energy": "O 76%, P 23%", "motion": "stretches P–O"}, {"frequency_cm-1": 879, "symmetry": "Ag", "relative_intensity": null, "raman_active": true, "kinetic_energy": "O 70%, P 30%", "motion": "stretches P–O"}, {"frequency_cm-1": 961, "symmetry": "Bg", "relative_intensity": null, "raman_active": true, "kinetic_energy": "O 90%", "motion": "stretches P–O"}, {"frequency_cm-1": 962, "symmetry": "Bu (⊥ b)", "relative_intensity": 21, "raman_active": false, "kinetic_energy": "O 89%", "motion": "stretches P–O"}, {"frequency_cm-1": 963, "symmetry": "Ag", "relative_intensity": null, "raman_active": true, "kinetic_energy": "O 87%", "motion": "stretches P–O"}, {"frequency_cm-1": 972, "symmetry": "Au (∥ b)", "relative_intensity": 12, "raman_active": false, "kinetic_energy": "O 84%, P 15%", "motion": "stretches P–O"}, {"frequency_cm-1": 1046, "symmetry": "Ag", "relative_intensity": null, "raman_active": true, "kinetic_energy": "O 59%, P 41%", "motion": "stretches P–O antisymmetrically"}, {"frequency_cm-1": 1051, "symmetry": "Bu (⊥ b)", "relative_intensity": 100, "raman_active": false, "kinetic_energy": "O 58%, P 42%", "motion": "stretches P–O antisymmetrically"}, {"frequency_cm-1": 1053, "symmetry": "Bg", "relative_intensity": null, "raman_active": true, "kinetic_energy": "O 58%, P 42%", "motion": "stretches P–O antisymmetrically"}, {"frequency_cm-1": 1072, "symmetry": "Au (∥ b)", "relative_intensity": 89, "raman_active": false, "kinetic_energy": "O 58%, P 42%", "motion": "stretches P–O antisymmetrically"}, {"frequency_cm-1": 1080, "symmetry": "Bu (⊥ b)", "relative_intensity": 15, "raman_active": false, "kinetic_energy": "O 58%, P 42%", "motion": "stretches P–O antisymmetrically"}, {"frequency_cm-1": 1081, "symmetry": "Ag", "relative_intensity": null, "raman_active": true, "kinetic_energy": "O 58%, P 42%", "motion": "stretches P–O antisymmetrically"}, {"frequency_cm-1": 1083, "symmetry": "Bg", "relative_intensity": null, "raman_active": true, "kinetic_energy": "O 58%, P 41%", "motion": "stretches P–O antisymmetrically"}, {"frequency_cm-1": 1135, "symmetry": "Au (∥ b)", "relative_intensity": 0, "raman_active": false, "kinetic_energy": "O 57%, P 43%", "motion": "stretches P–O antisymmetrically"}]}, "ground_state": {"method": "r²SCAN+U", "program": "dft", "energy_above_hull_meV_per_atom": 0, "magnetic_order": "ferrimagnetic", "kind_of_order_is_decided_in_this_method": false}, "notes_on_the_results": {"notes": ["The field's k-mesh was a little too coarse. So HSE06's response is corrected by half of the change that PBEsol+U shows from that mesh to a converged one, since HSE06's electronic permittivity changed by about that share in our tests. Uncorrected, the mean electronic permittivity is 3.16. In our tests HSE06's electronic permittivity was 5% below the measured one in MnO, and 7 to 25% below PBEsol+U's in four oxides.", "The second strongest line, at 1072 cm⁻¹, is 89% as strong as the strongest, so a small error could make them change places.", "The Born charges, as means over directions and each element's atoms, are 2.18 for Ni, 3.52 for P and −1.70 for O. A line's dipole needn't follow from the mean Born charges, since their principal values run from 1.25 to 2.70 for Ni and from −2.65 to −0.91 for O.", "The remaining notes are on the crystal's structure and ground state.", "The magnetic order is undecided, since the lowest states are too close to rank with confidence.", "The gap depends on the order: in r²SCAN+U and on the same k-points, another state, with opposed spins and no net moment, has a gap that is 0.06 eV wider."]}, "run_times": {"this_property": ["r²SCAN+U finite-difference Γ-point phonons with their ground state (26 atoms, 36 k-points, spin-polarised): 42 min on 16 vCPUs (AMD EPYC).", "r²SCAN+U single point with Berry-phase polarisation, 79 runs (26 atoms, 60 k-points, spin-polarised): 97 s to 3.6 min each on 16 vCPUs (AMD EPYC), summing to 2.7 h.", "HSE06 single point (26 atoms, 12 k-points, spin-polarised): 51 s on 16 vCPUs (AMD EPYC).", "HSE06 DFPT permittivity and Born charges with their ground state (26 atoms, 12 k-points, spin-polarised): 30 min on 16 vCPUs (AMD EPYC).", "PBEsol+U single point (26 atoms, 36 k-points, spin-polarised): 33 s on 4 vCPUs (Intel Xeon 6975P-C).", "PBEsol+U single point (26 atoms, 144 k-points, spin-polarised): 32 s on 16 vCPUs (AMD EPYC).", "PBEsol+U single point with band energies, 3 runs (26 atoms, 144 k-points, spin-polarised): from 36 s (bands at 15 k-points) to 52 s (bands at 94 k-points) on 16 vCPUs (AMD EPYC), summing to 2.2 min.", "PBEsol+U DFPT permittivity and Born charges with their ground state, 2 runs (26 atoms, spin-polarised): 1.8 min (12 k-points) and 5.1 min (36 k-points, 144-point k-mesh for the field's response in a reduced basis) on 16 vCPUs (AMD EPYC).", "Together these used 65 vCPU-hours."]}}